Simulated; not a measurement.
{"formula": "NaPbMgCl6", "space_group": "P-31c", "property": "magnetic ground state among collinear orders", "method": {"name": "r²SCAN+rVV10", "program": "dft", "known_error": "On insulators without a U in our tests, it told rightly whether a magnet has a net moment or is an antiferromagnet in 124 of 135, missed measured ordered moments by 0.4 μB on average, and gave an order to 9 of 22 that really have none. Its competing phases and elements may have used any of our builds. Put on one zero, their energies agreed within 0.13 meV per atom in nine of ten, but about one magnetic run in fifty ended in another state."}, "notes": ["The moments are spins alone, and a site's is that within a sphere whose radius is about 0.4 of its atom's shortest bond.", "The values with spin–orbit coupling rest on a further run, with no atom moved and the spins started along c. All the others leave it out."], "caution": "Some of these results are doubtful; see the notes after them.", "structure": {"cell": {"a": 6.633, "c": 12.052}, "sites": [["Na", "2b", 0, 0, 0], ["Pb", "2c", "1/3", "2/3", 0.25], ["Mg", "2d", "2/3", "1/3", 0.25], ["Cl", "12i", 0.0242, 0.3641, 0.6284]], "relaxed_in": "r²SCAN+rVV10", "starting_structure": "a calculated one from the Alexandria database"}, "values": {"magnetic_order": "ferromagnetic", "kind_of_order_is_decided_in_this_method": false, "net_moment_μB_per_formula_unit": 1.0, "magnetisation_T": 0.051, "site_moments_μB": {"Pb": 0.19, "Cl": 0.11}, "with_spin_orbit": {"sizes_of_spin_moments_μB": {"Pb": 0.2}, "net_spin_moment_μB_per_formula_unit": 1.0}, "without_it_on_the_same_k_points": {"sizes_of_spin_moments_μB": {"Pb": 0.19}, "net_spin_moment_μB_per_formula_unit": 1.0}, "list_of_orders": [{"order": "parallel spins", "energy_meV_per_magnetic_atom": 0}, {"order": "spins opposed in none of the Pb–Pb pairs at 6.63 Å and half at 7.14 Å", "energy_meV_per_magnetic_atom": 0.0}, {"order": "spins opposed in none of the Pb–Pb pairs at 6.63 Å and all at 7.14 Å", "energy_meV_per_magnetic_atom": 0.1}, {"order": "spins opposed in 2/3 of the Pb–Pb pairs at 6.63 Å and 1/3 at 7.14 Å", "energy_meV_per_magnetic_atom": 0.2}]}, "ground_state": {"method": "r²SCAN+rVV10", "program": "dft", "energy_above_hull_meV_per_atom": 65}, "notes_on_the_results": {"notes": ["By their coarse meshes of k-points, the list's energies can be several meV off.", "The magnetic order is undecided, since the lowest states are too close to rank with confidence. One of them has opposed spins and no net moment, and the values are for another.", "This is the lowest state found from seven collinear starts. The list's distances and energies, per Pb or Cl atom, are from rougher runs with fewer k-points, on the structure relaxed from parallel spins. With the full k-points, and relaxed only where that promised a gain, the best other state lies within 0.1 meV per Pb or Cl atom of it. The gap depends on the order: in r²SCAN+rVV10 and on the same k-points, another state, with opposed spins and no net moment, has a gap that is 0.05 eV wider. The list leaves out further states, from +0.2 up.", "In r²SCAN+rVV10, a gap as narrow as this crystal's is often half the real one, or less.", "By the formula's charges, its Pb has a partly filled s shell, so in the real crystal those ions may split into two valences, and have no moments. In our tests the lowest forms of BaBiO₃, SrBiO₃ and BiO₂ had two Bi sites and no moments."]}}